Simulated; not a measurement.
{"formula": "NaGaO2", "space_group": "R-3m", "property": "large polarons", "method": {"name": "r²SCAN, by Fröhlich's model and Feynman's solution of it, from the band masses, the Born charges and the vibrations at Γ", "program": "dft", "known_error": "In our tests on six simple semiconductors and halides, the electrons' coupling lay within 20% of the value that follows from measurements in five (listed by Devreese, arXiv:cond-mat/0004497) and was half of it in CuCl (whose measured phonon we took from memory), and holes, edges of d or f bands and compounds of Pb, Bi or Po weren't tested."}, "notes": ["Masses are in electron masses, at the polar phonons' energy from each band edge, and α is the Fröhlich coupling. The model leaves out short-range forces, which can trap a carrier whatever its α.", "Here k is in the reciprocal vectors of the cell that is given.", "The remaining notes are on the crystal's structure and ground state.", "The gap in r²SCAN is typically 20 to 30% too narrow, by our tests."], "structure": {"cell": {"a": 2.977, "c": 15.946}, "sites": [["Na", "3a", 0, 0, 0], ["Ga", "3b", 0, 0, 0.5], ["O", "6c", 0, 0, 0.2328]], "relaxed_in": "r²SCAN", "starting_structure": "a calculated one from the Materials Cloud three-dimensional crystals database, as copied in the data set Massive Atomic Diversity"}, "values": {"electron_frohlich_coupling": 1.57, "electron_polaron_binding_meV": 120, "electron_polaron_mass_m_e": 0.45, "hole_frohlich_coupling": 4.1, "hole_polaron_binding_meV": 323, "hole_polaron_mass_m_e": null, "mean_longitudinal_polar_phonon_meV": 75}, "ground_state": {"method": "r²SCAN", "program": "dft", "energy_above_hull_meV_per_atom": 16, "magnetic_order": "none"}, "notes_on_the_results": {"notes": ["ε∞ is 3.30 and ε₀ is 10.1, and 1/ε∞ − 1/ε₀, as a mean over directions, is 0.202. The longitudinal polar modes that screen most lie at about 78 meV.", "Electrons, at Γ: the conductivity mass is 0.34, and α uses ⟨√m⟩² = 0.33. Summed over the polar modes, α is 1.57, and with a mean phonon of 75 meV the length √(ħ/2mω) is 12.4 Å. The polaron is bound by 120 meV, and its mass is 0.45.", "Holes, at a point near k = (0, 0.17, 0.73): the conductivity mass is 1.4, and α uses ⟨√m⟩² = 2.2. Summed over the polar modes, α is 4.10, and with a mean phonon of 74 meV the length √(ħ/2mω) is 4.8 Å. The polaron is bound by 323 meV, and its mass is 6.5. With the band's anisotropy, the coupling adds to the polaron's mass, to first order, as α = 6.38 would in a round band. By direction and band, the masses run from about 0.54 to 9.5 or more, so one mass stands for them only roughly. The polaron's mass counts as no value, since at so strong a coupling it rises steeply with any error in α, and the carrier may trap itself. Many carriers would lie further from the edge than the band was followed, so the conductivity mass and the polaron's mass are rough.", "Each band within 0.12 eV of an edge is calculated out to 0.4 Å⁻¹ from it, and interpolated smoothly between the calculated directions. The conductivity mass is from the carriers' mean squared speed in those bands, by Boltzmann's weights. Their kT is set to two fifths of the phonons' energy, so that a parabolic band's current would be carried at that energy.", "For the coupling and the range of masses, a band is taken as a parabola in each direction, which understates α and the polaron's mass where it flattens further out. Where it doesn't reach the phonons' energy, the parabola is fitted where it comes nearest to that, and is rough. In the coupling, a split-off band counts by its Boltzmann factor at 300 K, or is left out if it's over 0.04 eV away and flat in some direction. A polaron's mass is the conductivity mass times the factor that Feynman's whole solution gives for the ellipsoid that best fits its band.", "The remaining notes are on the crystal's structure and ground state.", "The crystal lies 16 meV per atom above another structure of this formula, a measured one (COD 1535667) in space group Pna2_1."]}, "run_times": {"this_property": ["r²SCAN DFPT Γ-point phonons, permittivity and Born charges with their ground state (4 atoms, 256 k-points, further k-points of its own for the field's response): 21 s on 4 vCPUs (Intel Xeon).", "r²SCAN single point with band energies, 3 runs (4 atoms, 256 k-points): from 2 s (bands at 1 k-point) to 4 s (bands at 197 k-points) on 4 vCPUs (AMD EPYC), summing to 9 s.", "Together these used 2.0 vCPU-minutes."]}}